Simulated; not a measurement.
{"formula": "NiGa2O4", "space_group": "P4_122", "property": "band gap", "method": {"name": "HSE06, without phonons or spin–orbit coupling", "program": "dft", "known_error": "In our tests on 44 magnetic insulators of 3d metals, HSE06 missed the measured gap, mostly an edge of absorption, by 0.7 eV on average, and was usually too wide."}, "notes": ["Whether the gap is direct is judged in the zone of the magnetic cell, which is twice as large as the crystal's primitive cell and folds its bands.", "Excitations within a partly filled d shell can absorb light far below this gap.", "The remaining notes are on the crystal's structure and ground state.", "r²SCAN+U can choose the wrong magnetic order, or give one to a crystal that really has none."], "structure": {"cell": {"a": 5.85, "c": 8.253}, "sites": [["Ni", "4a", 0, 0.2446, 0], ["Ga", "4b", 0.5, 0.2421, 0], ["Ga", "4c", 0.2536, 0.2536, 0.375], ["O", "8d", 0.0105, 0.2589, 0.7503], ["O", "8d", 0.259, 0.4863, 0.9901]], "relaxed_in": "r²SCAN+U (U = 2.4 eV on Ni)", "starting_structure": "a calculated one from the Open Quantum Materials Database"}, "values": {"band_gap_eV": 3.62, "gap_type": "indirect", "least_direct_gap_eV": 3.7, "sizes_of_the_largest_moments_within_atomic_spheres_μB": {"Ni": 1.7}}, "measured": ["Measured on NiGa2O4 (alloy, Fd-3m): band gap 3.8 eV (film, spectroscopic ellipsometry)."], "ground_state": {"method": "r²SCAN+U", "program": "dft", "energy_above_hull_meV_per_atom": 0, "band_gap_eV": 2.58, "magnetic_order": "antiferromagnetic"}, "run_times": {"this_property": ["HSE06 single point with band energies (56 atoms, 8 k-points, bands at 1 k-point, spin-polarised): 5.8 min on 32 vCPUs (AMD EPYC)."]}}